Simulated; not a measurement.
{"formula": "Ba6P2NF3", "space_group": "C2/m", "property": "relaxed structure and formation energy", "method": {"name": "r²SCAN+rVV10", "program": "dft"}, "notes": ["A learned potential took the relaxation's first steps, and DFT finished it. No distortion of lower symmetry was looked for, except any that an order of spins or orbitals brings, so the crystal may be unstable against one.", "The hull is built from a list of measured and predicted phases of these elements, in the same method. Most of those were relaxed by a learned potential and then loosely by DFT, which in a few left the potential's cell as it was.", "A label such as Ba1 counts that element's sites, in the structure's order.", "The formation energy is relative to bcc Ba, black P (measured enthalpies usually start from red P or else from white P, which lies higher), N₂ molecules and F₂ molecules.", "Our list of phases has no other structure of this formula, so none was compared.", "The gap in r²SCAN+rVV10 is typically 20 to 30% too narrow, by our tests."], "structure": {"cell": {"a": 7.515, "b": 13.47, "c": 6.945, "beta": 108.73}, "sites": [["Ba", "4i", 0.2416, 0, 0.7617], ["Ba", "8j", 0.2191, 0.1458, 0.2475], ["P", "4g", 0, 0.3269, 0], ["N", "2a", 0, 0, 0], ["F", "2d", 0, 0.5, 0.5], ["F", "4h", 0, 0.1253, 0.5]], "relaxed_in": "r²SCAN+rVV10", "before_relaxation": {"source": "a calculated one from the Alexandria database", "space_group": "C2/m", "cell": {"a": 7.535, "b": 13.651, "c": 7.219, "beta": 106.48}, "sites": [["Ba", "4i", 0.253, 0, 0.7593], ["Ba", "8j", 0.2069, 0.1455, 0.2336], ["P", "4g", 0, 0.328, 0], ["N", "2a", 0, 0, 0], ["F", "2d", 0, 0.5, 0.5], ["F", "4h", 0, 0.1181, 0.5]]}}, "values": {"formation_energy_eV_per_atom": -2.17, "energy_above_hull_meV_per_atom": 88, "cohesive_energy_eV_per_atom": 4.5, "band_gap_eV": 1.21, "gap_is_direct": true, "least_direct_gap_eV": 1.21, "density_g_per_cm3": 4.77, "volume_Å3_per_atom": 27.74, "magnetic_order": "none", "dimensions_of_bonding": 3, "is_polar": false, "nearest_neighbours_Å": {"Ba–F": 2.71, "Ba–N": 2.78, "Ba–P": 3.13}, "neighbours": {"Ba1": "3 F (2 at 2.71 and 1 at 3.06 Å), 1 N at 2.82 Å and 2 P at 3.14 Å [BaF₃NP₂ octahedron, uneven bonds, angles 77 to 96°]", "Ba2": "1 N at 2.78 Å, 2 F at 2.78 and 3.00 Å and 2 P at 3.13 and 3.14 Å [BaNF₂P₂ square pyramid]", "P": "6 Ba (2 at 3.13 and 4 at 3.14 Å)", "N": "6 Ba (4 at 2.78 and 2 at 2.82 Å)", "F1": "6 Ba (4 at 3.00 and 2 at 3.06 Å)", "F2": "4 Ba (2 at 2.71 and 2 at 2.78 Å)"}, "shortest_distances_of_other_pairs_Å": {"Ba–Ba": 3.92}, "lowest_mixture_of_other_formulas": [{"formula": "Ba3PN", "space_group": "P2_1/c", "share_of_atoms": 0.417, "formation_energy_eV_per_atom": -0.992, "structure_is_from": "our own calculations"}, {"formula": "BaF2", "space_group": "Fm-3m", "share_of_atoms": 0.375, "formation_energy_eV_per_atom": -4.222, "structure_is_from": "the Materials Project"}, {"formula": "Ba3P2", "space_group": "I-42d", "share_of_atoms": 0.208, "formation_energy_eV_per_atom": -1.259, "structure_is_from": "the Materials Project"}], "energy_above_that_mixture_meV_per_atom": 88}, "notes_on_the_results": {"notes": ["Through its 2 P, 1 N and 3 F, Ba1 shares edges with 10 Ba, and corners with 6 Ba (Ba–P/N/F–Ba 99 to 180°). Through its 2 P, 1 N and 2 F, Ba2 shares edges with 7 Ba, and corners with 9 Ba (Ba–F/P/N–Ba 97 to 180°).", "No moments survive from a start with parallel spins.", "The band gap is direct, at the zone-boundary point k = (0, 1, 0). Here k is in the reciprocal axes of the conventional cell."], "on_the_method": {"known_error": "On compounds with a large volume per atom in our tests, it missed measured formation enthalpies by 0.06 eV per atom and volumes by 1.7% on average. Its competing phases and elements may have used any of our builds. Put on one zero, their energies agreed within 0.13 meV per atom in nine of ten, but about one magnetic run in fifty ended in another state."}}, "run_times": {"relaxation_and_ground_state": ["The learned potential PET-MAD, first guess at the structure, which DFT may not use (12 atoms): 16 s on 4 vCPUs (AMD EPYC).", "r²SCAN+rVV10 single point (12 atoms, 24 k-points, spin-polarised): 18 s on 4 vCPUs (AMD EPYC).", "r²SCAN+rVV10 single point (12 atoms, 120 k-points): 10 s on 16 vCPUs (AMD EPYC).", "r²SCAN+rVV10 relaxation (12 atoms, 24 k-points, 7 steps): 8 s on 16 vCPUs (AMD EPYC).", "r²SCAN+rVV10 single point with band energies (12 atoms, 30 k-points, bands at 76 k-points): 11 s on 16 vCPUs (AMD EPYC).", "r²SCAN+rVV10 single point with band energies (12 atoms, 30 k-points, bands at 15 k-points): 13 s on 4 vCPUs (AMD EPYC).", "Together these used 11 vCPU-minutes."]}}